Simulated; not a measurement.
{"formula": "CH3CoNa3O7P2", "space_group": "P2_1/m", "property": "band gap", "method": {"name": "HSE06, without phonons or spin–orbit coupling", "program": "dft", "known_error": "In our tests on 44 magnetic insulators of 3d metals, HSE06 missed the measured gap, mostly an edge of absorption, by 0.7 eV on average, and was usually too wide."}, "notes": ["Excitations within a partly filled d shell can absorb light far below this gap.", "Coordinates of k are in the reciprocal axes of the conventional cell.", "The remaining notes are on the crystal's structure and ground state.", "r²SCAN+rVV10 can choose the wrong magnetic order, or give one to a crystal that really has none."], "structure": {"cell": {"a": 7.588, "b": 7.291, "c": 7.862, "beta": 117.97}, "sites": [["Na", "2e", 0.382, 0.25, 0.2731], ["Na", "4f", 0.2005, 0.002, 0.4731], ["Co", "2a", 0, 0, 0], ["H", "2e", 0.121, 0.25, 0.8796], ["H", "4f", 0.4738, 0.13, 0.9545], ["C", "2e", 0.5645, 0.25, 0.9637], ["P", "2e", 0.6032, 0.25, 0.7536], ["P", "2e", 0.7851, 0.25, 0.1979], ["O", "2e", 0.1035, 0.25, -0.0066], ["O", "2e", 0.3977, 0.25, 0.5763], ["O", "2e", 0.7068, 0.25, 0.3456], ["O", "4f", 0.095, 0.5748, 0.7827], ["O", "4f", 0.2826, 0.5733, 0.2381]], "relaxed_in": "r²SCAN+rVV10", "starting_structure": "a measured one from the Crystallography Open Database"}, "values": {"band_gap_eV": 4.7, "gap_type": "direct", "valence_top_at": "Γ", "conduction_bottom_at": "Γ", "least_direct_gap_eV": 4.7}, "ground_state": {"method": "r²SCAN+rVV10", "program": "dft", "energy_above_hull_meV_per_atom": 74, "band_gap_eV": 1.78, "magnetic_order": "antiferromagnetic"}, "notes_on_the_results": {"notes": ["The valence bands are as high at the zone-boundary point k = (0.5, 0, −0.5), to within 0.01 eV."]}, "run_times": {"this_property": ["HSE06 single point with band energies (34 atoms, 3×3×3 k-mesh, bands at 9 k-points, spin-polarised): 2.6 min on 16 vCPUs (AMD EPYC)."]}}